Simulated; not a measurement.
{"formula": "Ru5Sn7", "space_group": "I4mm", "property": "magnetic moments under pressure", "method": {"name": "r²SCAN, from cells of slightly less and more volume with the shape and atoms relaxed, at 0 K", "program": "dft", "known_error": "In our tests of r²SCAN on three strongly magnetic metals, the net moment's fall with pressure was within 12% of the measured one in two of them, but three times too small in YFe₂, and in 29 crystals whose d ln m/d ln V was 1 or more, another meta-GGA found no magnetic order in half, and typically differed by a factor of two in the rest."}, "notes": ["The values leave out spin–orbit coupling."], "caution": "The crystal's structure or ground state is in some doubt; see the notes after the results.", "structure": {"cell": {"a": 8.601, "c": 6.351}, "sites": [["Ru", "2a", 0, 0, 0], ["Ru", "8d", 0.2402, 0, 0.3009], ["Sn", "2a", 0, 0, 0.5902], ["Sn", "4b", 0, 0.5, 0.0664], ["Sn", "8c", 0.2144, 0.2144, 0.9685]], "relaxed_in": "r²SCAN", "starting_structure": "a calculated one from the Alexandria database"}, "values": {"log_moment_slope_with_log_volume": null, "hydrostatic_bulk_modulus_GPa": 142}, "ground_state": {"method": "r²SCAN", "program": "dft", "energy_above_hull_meV_per_atom": 64, "magnetic_order": "ferromagnetic", "kind_of_order_is_decided_in_this_method": false}, "notes_on_the_results": {"notes": ["With 2% less and more volume (steps of 0.02 in ln V), and the shape and atoms relaxed, in the same magnetic order, the pressure changes by +2.99 and −2.70 GPa, which is a bulk modulus of 142 GPa. Each 1% of volume changes a by 0.28% and c by 0.44%.", "The moments are too weak for a slope, at 0.037 μB per atom. From the squeezed cell to the stretched one, the integral of the spin density's size is 0.000, 0.037 and 0.064 μB per atom.", "The remaining notes are on the crystal's structure and ground state.", "The magnetic order is undecided, since the lowest states are too close to rank with confidence. DFT often gives a metal weak moments that the real one lacks, so this one's may not be real."]}, "run_times": {"this_property": ["r²SCAN relaxation in a fixed cell, 9 runs (12 atoms, 360 k-points, spin-polarised): from 23 s (2 steps) to 2.2 min (3 steps) on 16 vCPUs, summing to 12 min."]}}